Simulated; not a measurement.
{"formula": "Ca3Au14Bi", "space_group": "P3m1", "property": "Mössbauer parameters", "of": {"nucleus": "197Au"}, "method": {"name": "r²SCAN", "program": "dft", "known_error": "Those of linear gold(I) were 11 to 38% too small, and those of square-planar gold(III) up to 1.9 mm/s off, most of all where the measured one is near zero."}, "notes": ["Spin–orbit coupling is left out, which can move the gradients at and beside Au and Bi. In our tests it moved some heavy elements' by next to nothing, and Bi's in Bi₂Se₃ by over half."], "caution": "Some of these results are doubtful; see the notes after them.", "values": {"sites": {"Au1": {"isomer_shift_mm_per_s": null, "quadrupole_splitting_mm_per_s": -0.09, "Vzz_1e21_V_per_m2": -0.84, "asymmetry": 0, "Vzz_axis": "along c (towards a neighbouring Ca)"}, "Au2": {"isomer_shift_mm_per_s": null, "quadrupole_splitting_mm_per_s": -3.42, "Vzz_1e21_V_per_m2": -32.3, "asymmetry": 0, "Vzz_axis": "along c"}, "Au3": {"isomer_shift_mm_per_s": null, "quadrupole_splitting_mm_per_s": -0.44, "Vzz_1e21_V_per_m2": -4.18, "asymmetry": 0, "Vzz_axis": "along c (towards a neighbouring Ca)"}, "Au4": {"isomer_shift_mm_per_s": null, "quadrupole_splitting_mm_per_s": -2.16, "Vzz_1e21_V_per_m2": -20.3, "asymmetry": 0, "Vzz_axis": "along c"}, "Au5": {"isomer_shift_mm_per_s": null, "quadrupole_splitting_mm_per_s": -3.09, "Vzz_1e21_V_per_m2": -29.1, "asymmetry": 0, "Vzz_axis": "along c"}, "Au6": {"isomer_shift_mm_per_s": null, "quadrupole_splitting_mm_per_s": -2.66, "Vzz_1e21_V_per_m2": -24.9, "asymmetry": 0.21, "Vzz_axis": "at 35° to its shortest bond (to Au)"}, "Au7": {"isomer_shift_mm_per_s": null, "quadrupole_splitting_mm_per_s": -3.05, "Vzz_1e21_V_per_m2": -28.4, "asymmetry": 0.27, "Vzz_axis": "at 35° to its shortest bond (to Au)"}, "Au8": {"isomer_shift_mm_per_s": null, "quadrupole_splitting_mm_per_s": -2.97, "Vzz_1e21_V_per_m2": -28.0, "asymmetry": 0.05, "Vzz_axis": "at 36° to its shortest bond (to Au)"}}}, "structure": {"cell": {"a": 5.535, "c": 13.747}, "sites": [["Ca", "1a", 0, 0, 0], ["Ca", "1b", "1/3", "2/3", 0.3224], ["Ca", "1c", "2/3", "1/3", 0.6468], ["Au", "1a", 0, 0, 0.2451], ["Au", "1a", 0, 0, 0.6098], ["Au", "1b", "1/3", "2/3", 0.5696], ["Au", "1b", "1/3", "2/3", 0.9485], ["Au", "1c", "2/3", "1/3", 0.2815], ["Au", "3d", 0.1673, 0.8327, 0.7748], ["Au", "3d", 0.4995, 0.5005, 0.1187], ["Au", "3d", 0.8339, 0.1661, 0.4455], ["Bi", "1c", "2/3", "1/3", 0.8998]], "relaxed_in": "r²SCAN", "starting_structure": "a calculated one from the Materials Project"}, "ground_state": {"method": "r²SCAN", "program": "dft", "energy_above_hull_meV_per_atom": 7, "magnetic_order": "none"}, "notes_on_the_results": {"notes": ["The parameters are for atoms at rest. Velocities are for the γ ray of 77.3 keV. The splitting has the sign of eQVzz, for the ground level's tabulated quadrupole moment Q of +547 mb (Stone, IAEA, INDC(NDS)-0833, 2021). A site's number counts its element's sites in the structure's order.", "At Au1 the isomer shift comes out as +1.08 mm/s.", "At Au2 the isomer shift comes out as +1.56 mm/s.", "At Au3 the isomer shift comes out as +0.89 mm/s.", "At Au3, a coarser mesh of k-points changes the quadrupole splitting by 0.02 mm/s.", "At Au4 the isomer shift comes out as +1.08 mm/s.", "At Au5 the isomer shift comes out as +1.68 mm/s.", "At Au6 the isomer shift comes out as +1.17 mm/s.", "At Au7 the isomer shift comes out as +1.56 mm/s.", "At Au8 the isomer shift comes out as +1.56 mm/s.", "By Löwdin's projections in the DFT code, Au2's d orbitals hold 9.74 electrons, and dxy + dx²−y² − (dxz + dyz)/2 − dz² is +0.04, with z along the axis of Vzz; Au5's d orbitals hold 9.73 electrons, and dxy + dx²−y² − (dxz + dyz)/2 − dz² is +0.04, with z along the axis of Vzz; Au7's d orbitals hold 9.72 electrons, and dxy + dx²−y² − (dxz + dyz)/2 − dz² is +0.04, with z along the axis of Vzz. These counts move charge from anions to cations, so they compare only between sites with like neighbours, and to about 0.03 electron. A positive imbalance makes Vzz more positive, but uneven p orbitals, which aren't counted, often outweigh it.", "The isomer shift is against a source in Pt, from the density at the nucleus by a straight line that is fitted to the measured shifts of 12 sites. It misses those by nearly a fifth of their range, so the shift isn't given as a value."]}, "run_times": {"this_property": ["r²SCAN single point with electric field gradients (18 atoms, 576 k-points): 1.7 min on 4 vCPUs (Intel Xeon).", "r²SCAN single point with electric field gradients on a coarser k-mesh as a check (18 atoms, 243 k-points): 2.5 min on 4 vCPUs (Intel Xeon).", "r²SCAN single point (18 atoms, 243 k-points): 40 s on 16 vCPUs (Intel Xeon).", "Together these used 28 vCPU-minutes."]}}